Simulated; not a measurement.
{"formula": "CrCo", "space_group": "Pm-3m", "property": "magnetic moments under pressure", "method": {"name": "r²SCAN, from cells of slightly less and more volume with the shape and atoms relaxed, at 0 K", "program": "dft", "known_error": "In our tests of r²SCAN on three strongly magnetic metals, the net moment's fall with pressure was within 12% of the measured one in two of them, but three times too small in YFe₂, and in 29 crystals whose d ln m/d ln V was 1 or more, another meta-GGA found no magnetic order in half, and typically differed by a factor of two in the rest."}, "notes": ["r²SCAN can give V, Cr or Mn moments that are too large, or that the real metal lacks, and may then make it far too soft. In one test, on ten metals in which a third or more of the atoms were of those elements and had at least 1 μB, three bulk moduli were 24 to 43% below the measured ones, and the rest within 18%.", "The remaining notes are on the crystal's structure and ground state.", "r²SCAN puts the magnetic metals Cr, Fe and Co too low in energy beside many of their compounds, so one that has been made can seem unstable, most of all where that element is among its competing phases.", "r²SCAN can give a metal moments that are too large, or that the real one lacks, and can choose the wrong order."], "caution": "The crystal's structure or ground state is in some doubt; see the notes after the results.", "structure": {"cell": {"a": 2.835}, "sites": [["Cr", "1a", 0, 0, 0], ["Co", "1b", 0.5, 0.5, 0.5]], "relaxed_in": "r²SCAN", "starting_structure": "a calculated one from the Open Quantum Materials Database"}, "values": {"log_moment_slope_with_log_volume": 0.31, "hydrostatic_bulk_modulus_GPa": 232}, "ground_state": {"method": "r²SCAN", "program": "dft", "energy_above_hull_meV_per_atom": 179, "magnetic_order": "ferromagnetic"}, "notes_on_the_results": {"notes": ["With 2% less and more volume (steps of 0.02 in ln V), and the shape and atoms relaxed, in the same magnetic order, the pressure changes by +4.84 and −4.42 GPa, which is a bulk modulus of 232 GPa.", "The integral of the spin density's size, which is 1.62 μB per atom, changes by −0.62% when squeezed and by +0.61% when stretched, so d ln m/d ln V is 0.31. The net moment changes by −0.009 and +0.008 μB per formula unit.", "The remaining notes are on the crystal's structure and ground state.", "The crystal's relaxation moved far from the starting structure.", "The crystal's relaxation began in space group Pmma with 4 atoms in the primitive cell, and ended within 0.03 Å of the higher symmetry of space group Pm-3m."]}, "run_times": {"this_property": ["r²SCAN relaxation in a fixed cell, 5 runs (4 atoms, 4,608 k-points, spin-polarised, 1 step): 28 to 51 s each on 4 vCPUs (Intel Xeon), summing to 3.4 min."]}}